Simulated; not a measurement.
{"formula": "MoSi2", "space_group": "P6_222", "property": "doping limits", "method": {"name": "r²SCAN supercells of the charged native defects, at one k-point, corrected for their size, and set against HSE06's band edges, with the energies of some that come near setting a limit from a larger supercell of 162 atoms", "program": "VASP 6.6.1, with our DFT code for the band edges and the permittivity, and pydefect 0.10.1 for the correction", "known_error": "Where two crystals' limits differed by 0.75 eV or more, the one with the lower value had reached the higher measured carrier density in 26 of 26 p-type pairs, mostly against three oxides, and 36 of 47 n-type ones, and in wide gaps the limits can be too hopeful by 0.7 eV or more."}, "notes": ["The limits are from vacancies of Mo and Si; interstitial Mo and Si; the antisites Mo on Si and Si on Mo. Net charges are in brackets, with any spin. The elements' usual charges are no guide here, so each is taken with its electrons paired at growing charges of both signs, up to one that is too great for it, and beyond 4 only as far as its ions' full charges lead. Unpaired electrons are tried where one of those states has a level for them. A listed state needn't be the defect's stable one anywhere in the gap, and at a high charge may include carriers that the host traps beside it. A defect that rebuilds its bonds in a way that wasn't calculated may cost less, which would make a limit too hopeful. The supercell has 72 atoms, and its images lie 10.3 Å apart. There, at one mean-value k-point, away from Γ, VASP relaxed 109 defect structures with PBEsol, and then, with r²SCAN, each defect's best at each charge that it held. A relaxation stops, often at its first step in the second functional, once it is predicted to gain under 4 meV more in the first or 8 meV in the second, and that gain is counted. One that runs out of steps may have up to 50 meV left. The size correction (after Kumagai and Oba) uses a static permittivity of 47 to 55 by axis.", "A limit is the Fermi level at which the first of these native defects costs nothing, and says nothing of whether a dopant dissolves or is shallow.", "The remaining notes are on the crystal's structure and ground state.", "A real form can lie above another if it is made at high pressure or temperature. DFT can also misrank two forms, as r²SCAN puts rutile above anatase, and hcp Co above bcc.", "In an intermetallic compound, boride, carbide or silicide of a transition metal, the gap in r²SCAN can be too wide as well as too narrow."], "structure": {"cell": {"a": 4.584, "c": 6.576}, "sites": [["Mo", "3c", 0.5, 0, 0], ["Si", "6i", 0.1639, 0.3278, 0]], "relaxed_in": "r²SCAN", "starting_structure": "a calculated one from the Materials Project"}, "values": {"host_band_gap_eV": 0.54, "p_type_limit_above_valence_band_eV": -1.76, "n_type_limit_below_conduction_band_eV": 0.26, "growth_for_these_limits": "the best for each doping"}, "ground_state": {"method": "r²SCAN", "program": "our DFT code", "energy_above_hull_meV_per_atom": 30, "magnetic_order": "none"}, "notes_on_the_results": {"notes": ["Aligned by the mean electrostatic potential, HSE06's valence-band top lies 0.21 eV below r²SCAN's, and its conduction-band bottom 0.17 eV above r²SCAN's, whose gap is 0.16 eV with the supercell's settings. The chemical potentials are bounded by the crystal's competing phases, calculated in our DFT code with r²SCAN at 0 K. Any lower form of its own formula is ignored.", "With r²SCAN, VASP also relaxed the defects that come within 0.2 eV of setting a limit in a larger supercell, of 162 atoms whose images lie 13.2 Å apart, and corrected them likewise. That changed their energies by −0.06 eV for interstitial Si (4+), +0.06 eV for Mo on Si (2+) and +0.05 eV for the Si vacancy (4−). The results include those changes, while the structures and the other defects' energies are the first cell's. The first cell alone gave a p-type limit of −1.77 eV and an n-type limit of 0.27 eV. In our tests, doubling the cell once more moved such defects' pinning levels by 0.03 eV on average, either way, and by 0.16 at most.", "p-type limit: −1.76 eV, counted from the valence-band top into the gap, and so inside the band. Only with the Fermi level there would interstitial Si (4+) and Mo on Si (2+) cost nothing. This is in the growth that favours p-type doping most, with chemical potentials, counted from the elements at 0 K, of −0.48 eV for Mo and −0.42 eV for Si.", "In that growth, with the Fermi level at the valence-band top, the formation energies, in the order in which the donors would pin it, are 7.05 eV for interstitial Si (4+), 3.52 eV for Mo on Si (2+), 7.19 eV for interstitial Si (3+, spin 1/2), 3.17 eV for Mo on Si (+, spin 1/2), 6.42 eV for Si on Mo (2+), 7.32 eV for interstitial Si (2+), 8.73 eV for interstitial Mo (2+), 7.90 eV for interstitial Si (+, spin 1/2) and 9.02 eV for interstitial Mo (+, spin 1/2). Where a defect costs more at a greater charge, by these energies it never takes that charge with the Fermi level in the gap. Interstitial Si (4+) has 4 Si at 2.18 Å and 4 Mo at 2.54 Å.", "n-type limit: 0.26 eV, counted from the conduction-band bottom into the gap. With the Fermi level there, the Si vacancy (4−) costs nothing. By HSE06's edges that is too near the edge to tell whether n-type doping is hindered. This is in the growth that favours n-type doping most, with chemical potentials, counted from the elements at 0 K, of −1.32 eV for Mo and 0.00 eV for Si, in equilibrium with elemental Si.", "In that growth, with the Fermi level at the conduction-band bottom, the formation energies, in the order in which the acceptors would pin it, are −1.04 eV for the Si vacancy (4−), 0.76 eV for the Mo vacancy (4−), 0.83 eV for the Mo vacancy (3−, spin 1/2), 1.41 eV for the Mo vacancy (2−), 3.57 eV for Mo on Si (5−, spin 1/2), 3.43 eV for Mo on Si (4−), 4.05 eV for Si on Mo (4−), 3.51 eV for Mo on Si (3−, spin 1/2), 3.74 eV for Si on Mo (3−, spin 1/2), 3.43 eV for Si on Mo (2−), 3.68 eV for Mo on Si (2−, spin 1), 8.55 eV for interstitial Si (4−), 9.77 eV for interstitial Mo (4−), 8.35 eV for interstitial Si (3−, spin 1/2), 9.79 eV for interstitial Mo (3−, spin 1/2), 3.89 eV for Mo on Si (−, spin 3/2), 8.17 eV for interstitial Si (2−), 9.97 eV for interstitial Mo (2−), 7.97 eV for interstitial Si (−, spin 1/2) and 9.78 eV for interstitial Mo (−, spin 1/2). Where a defect costs more at a greater charge, by these energies it never takes that charge with the Fermi level in the gap. Around the Si vacancy (4−), its 5 nearest Si (at first 2.55 to 2.67 Å away) move about 0.2 Å inwards, and its 5 nearest Mo (at first 2.57 to 2.67 Å away) move about 0.05 Å outwards.", "The Mo vacancy (2+), the Mo vacancy (+), the Si vacancy (2+), the Si vacancy (+), interstitial Mo (4+), interstitial Mo (3+), Mo on Si (4+), Mo on Si (3+), Si on Mo (4+), Si on Mo (+), Si on Mo (3+) and the Si vacancy (2−) are left out, since each doesn't hold that charge here, and takes electrons from the valence band or from distant atoms. The Mo vacancy (6−), the Mo vacancy (5−), Si on Mo (6−) and Si on Mo (5−) are left out, since each doesn't hold that charge here, and gives electrons to the conduction band or to distant atoms. Whether a defect holds a charge was tested only in PBEsol or r²SCAN, so a state that is left out might be held with the Fermi level between r²SCAN's band edge and HSE06's. The p-type limit lies beyond r²SCAN's own band edge, so such a state could pin the Fermi level sooner. A hole or an electron in a wide orbital that is made of a band's own states is taken to move with that band's edge from r²SCAN to HSE06. The formation energies above include that change, which is 0.17 eV for interstitial Si (+, spin 1/2), 0.42 eV for Mo on Si (2+), 0.21 eV for Mo on Si (+, spin 1/2), 0.85 eV for Si on Mo (2+), 0.42 eV for the Mo vacancy (2−), 0.34 eV for interstitial Si (2−), 0.34 eV for interstitial Si (4−), 0.17 eV for interstitial Si (−, spin 1/2), 0.34 eV for interstitial Si (3−, spin 1/2), 0.34 eV for Si on Mo (4−) and 0.17 eV for Si on Mo (3−, spin 1/2). Far inside a band, a charge state that wasn't calculated can form first. So may one that the defect doesn't hold at the band's edge. Such a limit can therefore be too hopeful, by up to about 1 eV.", "The remaining notes are on the crystal's structure and ground state.", "The crystal lies 30 meV per atom above another structure of this formula, a measured one (COD 1010282) in space group I4/mmm."]}, "run_times": {"this_property": ["Our DFT code, r²SCAN single point (9 atoms, 100 k-points): 3 s on 4 vCPUs (Intel Xeon 6975P-C).", "Our DFT code, HSE06 single point with band energies (9 atoms, 144 k-points, bands at 1 k-point): 24 s on 16 vCPUs (AMD EPYC).", "Our DFT code, r²SCAN single point with band energies (9 atoms, 245 k-points, bands at 4 k-points): 6 s on 4 vCPUs (AMD EPYC).", "Our DFT code, r²SCAN DFPT Γ-point phonons, permittivity and Born charges with their ground state (9 atoms, 384 k-points, 1,152-point k-mesh for the density and further k-points of its own for the field's response): 2.8 min on 4 vCPUs (Intel Xeon Platinum 8488C).", "pydefect, finite-size charge corrections, 150 runs: 2 to 3 s each on 4 vCPUs (AMD EPYC), summing to 5.2 min.", "Its runs, timed or not, include those on the perfect crystal, and any on an element, but not those behind its hull of competing phases."]}}